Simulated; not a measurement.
{"title": "HF breaking the Si–Si dimer bond of (*Si)₂(*SiH)SiF, on Si(100)-(2×1), with one H on each dimer atom", "sort": "cleavage of a dimer bond", "process": "chemical etching, by neutral molecules or atoms in a vacuum, with no ions, light or solvent", "equation": "(*Si)₂(*SiH)SiF + HF(g) → (*Si)₂SiF₂ + *SiH₂", "notation": "A star marks an atom that is bound to the rest of the solid, a dot a dangling bond, and (g) one molecule or atom in the gas.", "surface": "Si(100)-(2×1), with one H on each dimer atom. On the reacting Si atom, F took the place of H.", "molecules": ["HF, hydrogen fluoride"], "series": [{"series": "A molecule breaks one of a surface atom's bonds (the proton's relay: none; the surface: Si(100)-(2×1), with one H on each dimer atom; the site: 1; the bond: to *SiH (a dimer bond); the atom's end groups: F; the atom's bonds to the solid: 3)", "what_changes": "the etchant", "here": "HF"}, {"series": "A molecule breaks one of a surface atom's bonds (the etchant: HF; the surface: Si(100)-(2×1), with one H on each dimer atom; the site: 1; the bond: to *SiH (a dimer bond); the atom's end groups: F; the atom's bonds to the solid: 3)", "what_changes": "the proton's relay", "here": "none"}, {"series": "A molecule breaks one of a surface atom's bonds (the etchant: HF; the proton's relay: none; the surface: Si(100)-(2×1), with one H on each dimer atom; the site: 1; the atom's end groups: F; the atom's bonds to the solid: 3; the kind of bond: one to the solid)", "what_changes": "the bond", "here": "to *SiH (a dimer bond)"}, {"series": "A molecule breaks one of a surface atom's bonds (the etchant: HF; the proton's relay: none; the surface: Si(100)-(2×1), with one H on each dimer atom; the site: 1; the bond: to *SiH (a dimer bond); the atom's bonds to the solid: 3)", "what_changes": "the atom's end groups", "here": "F"}, {"series": "A molecule breaks one of a surface atom's bonds (the etchant: HF; the proton's relay: none; the surface: Si(100)-(2×1), with one H on each dimer atom; the site: 1; the bond: to *SiH (a dimer bond); the atom's end groups: F; the atom's bonds to the solid: 3)", "what_changes": "the reacting element", "here": "Si"}, {"series": "A molecule breaks one of a surface atom's bonds (the etchant: HF; the proton's relay: none; the surface: Si(100)-(2×1), with one H on each dimer atom; the site: 1; the atom's end groups: F; the atom's bonds to the solid: 3; the kind of bond: one to the solid)", "what_changes": "the atom's replaced neighbours, and where an atom has unlike bonds the one that breaks", "here": "none, bond to *SiH (a dimer bond)"}, {"series": "A molecule breaks one of a surface atom's bonds (the etchant: HF; the proton's relay: none; the surface: Si(100)-(2×1), with one H on each dimer atom; the site: 1; the bond: to *SiH (a dimer bond); the atom's end groups: F; the atom's bonds to the solid: 3)", "what_changes": "the O atoms in its back bonds", "here": "0"}, {"series": "A molecule breaks one of a surface atom's bonds (the etchant: HF; the proton's relay: none; the surface: Si(100)-(2×1), with one H on each dimer atom; the site: 1; the bond: to *SiH (a dimer bond); the atom's end groups: F; the atom's bonds to the solid: 3)", "what_changes": "the dopant", "here": "none"}, {"series": "A molecule breaks one of a surface atom's bonds (the etchant: HF; the proton's relay: none; the surface: Si(100)-(2×1), with one H on each dimer atom; the site: 1; the bond: to *SiH (a dimer bond); the atom's end groups: F; the atom's bonds to the solid: 3)", "what_changes": "the strain, in %", "here": "0"}, {"series": "A molecule breaks one of a surface atom's bonds (the etchant: HF; the proton's relay: none; the atom's end groups: F; the atom's bonds to the solid: 3; the kind of bond: one to the solid)", "what_changes": "the surface and its site, and where an atom has unlike bonds the one that breaks", "here": "Si(100)-(2×1), with one H on each dimer atom; site 1; (*Si)₂(*SiH)SiF; bond to *SiH (a dimer bond)"}, {"series": "A molecule breaks one of a surface atom's bonds (the etchant: HF; the proton's relay: none; the surface: Si(100)-(2×1), with one H on each dimer atom; the site: 1; the atom's end groups at first: F; the kind of bond: one to the solid; the earlier steps' gas: HF)", "what_changes": "the number of earlier steps on that atom, and where an atom has unlike bonds the one that breaks", "here": "0, (*Si)₂(*SiH)SiF, bond to *SiH (a dimer bond)"}, {"series": "A molecule breaks one of a surface atom's bonds (the etchant: HX; the proton's relay: none; the surface: Si(100)-(2×1), with one H on each dimer atom; the site: 1; the bond: to *SiH (a dimer bond); the atom's end groups: X; the atom's bonds to the solid: 3)", "what_changes": "the halogen X", "here": "F"}], "method": {"slab": "The slab was cut from the bulk crystal, with 7 atomic layers and an H-capped back. The lowest 2 layers and their H are held. For this record DFT relaxed all but the 32 held atoms of the slab's 80 (Si₅₆H₂₃F), in a periodic cell of 10.87 by 10.87 Å at 90° (1.18 nm²) that is 25 Å high.", "dft": "Plane-wave PAW DFT, with a cutoff of 570 eV (around which the plane waves fade out), a 2×2 mesh of k-points shifted from Γ by 0.5 and 0.5 of a step, Gaussian smearing of 0.01 eV and a dipole correction. Each gas is one molecule in a box, at the same cutoff. Structures were converged on r²SCAN+rVV10's own forces, to 0.03 eV/Å unless a doubt says otherwise, by our optimiser, in which a learned potential only chooses the next point. Each energy is then a single point with a search for lower electronic states, magnetic ones included. The values in HSE06-D3(BJ), rev-vdW-DF2, RPBE and ωB97M-V are such single points on r²SCAN+rVV10's structures, and not those methods' own minima or saddles. RPBE has no dispersion term, so can put a state that dispersion binds, as it does a large adsorbed molecule, far too high.", "search": "Paths were searched with the potential PET-MAD (PET-MAD-S 1.6, learned from r²SCAN without spin), with D3(BJ) added. From 1 choice of reacting atoms it relaxed 96 poses with the bonds half made, tried to climb from 2 of them to saddles, and drove the bonds from 10 other starts, and found 9 paths, repeats included. 3 of the lowest paths were then tried in DFT. The record gives one that runs downhill from the gas if there is one, and otherwise the lowest, preferring those without side reactions. Each saddle has a negative curvature in DFT, and was followed down on both sides. A lower path, or another reaction altogether, may exist. Any barrier between the gas and the path's start wasn't searched for in DFT. Beside those counts, a second search from 22 new starts, with another learned potential, offered DFT one further path. The lowest product was also sought by a second search, from new starts.", "clusters": "A value “on a cluster” is the slab's in ωB97M-V, plus the named method's less ωB97M-V's on H14F2Si9, which is cut from each structure around the reacting atoms, with H on its 12 cut bonds. A gas is its own cluster. Those runs are the DFT code's, all-electron and scalar-relativistic, with the functionals in x2c-TZVPPall with added diffuse functions, and with no counterpoise correction. CCSD(T) is on restricted Hartree–Fock orbitals, with a frozen core and frozen natural orbitals, in x2c-TZVPPall, and MP2 adds the step to x2c-QZVPPall with diffuse functions, without extrapolating. Whatever the cluster leaves out, such as most of a molecule's binding by dispersion, stays the hybrid's. As a test of the cut, the change from r²SCAN+rVV10 to ωB97M-V in the barrier differs by 0.02 eV between cluster and slab, or 1% of that value.", "zero_point_terms": "They are harmonic, from the vibrations of 10 atoms at and around the reacting bonds, with all the others held.", "warnings": "The optimiser's points go through the program's interface for dynamics, which can warn of a trajectory's energy whenever the search jumps to an unrelated structure. A real change of electronic state at a given structure shows against its single point, and is then listed as a doubt."}, "known_errors": ["Where 17 saddles from the same search were set against experiments, mostly for small molecules on silicon and metals, r²SCAN+rVV10's energy from the gas was off by 0.38 eV on average (70% of their mean size), and too low in 16. Against seven measured activation energies of eliminations from silanes, halodisilanes and germanes in the gas, r²SCAN+rVV10 with zero-point terms was off by 0.18 eV on average (8%), and missed our mark on the changes between like reactions (0.28 eV off, or about 100% of their mean size). On those molecules ωB97M-V (7%) and CCSD(T) (5%) met our marks. The highest step of one atom's removal didn't predict the measured activation energies of eight whole etches of Si and SiO₂, and missed our mark. Three of those, all by halogens or their atoms, had a stage for which no path to a stable product was found, and the other five were off by 0.8 eV on average (about 80%).", "In a random 44 steps with a whole barrier, a harder search from another seed moved that by a mean 0.04 eV (3%), and lowered no highest saddle by over 0.05 eV, but in two it found only a barrier 0.3 or 0.5 eV (5 or 48%) higher. Of eight with a partial or stray path, it lowered one by 1.05 eV (75% of those barriers' mean). Of 11 with no barrier, it gave a saddle in one. ", "Energies are electronic ones, extrapolated to no smearing, with no zero-point, thermal or entropy terms and no spin–orbit coupling. They hold for this slab and coverage, and the slab's size wasn't varied for this case."], "doubts": ["This is the flat monohydride, whereas a wafer that was last cleaned in HF is rougher and richer in H."], "reacting_bonds": {"mechanism_searched": "The reacting Si atom gains F, and the Si atom from which it parts gains H.", "site_and_mechanism": "directly", "bonds_to_form": ["Si49–F81", "Si52–H82"], "bonds_to_break": ["F81–H82", "Si49–Si52"]}, "outcome": "One saddle was found on the path.", "values": [{"quantity": "barrier", "definition": "The energy of the saddle less that of the adsorbed complex. The path itself starts 0.06 eV above the latter, and no barrier between those two was calculated.", "eV": {"r²SCAN+rVV10": 1.46, "CCSD(T) on a cluster": 1.74, "HSE06-D3(BJ)": 1.55, "rev-vdW-DF2": 1.4, "RPBE": 1.48, "ωB97M-V": 1.61}, "agreement": "The slab's 4 methods with dispersion span 0.21 eV, or 14% of r²SCAN+rVV10's value.", "zero_point_term_to_add_eV": {"r²SCAN+rVV10": -0.1}}, {"quantity": "saddle's energy from the gas", "definition": "The energy of the saddle less that of the reactants apart. It's negative where the saddle lies below the gas's level.", "eV": {"r²SCAN+rVV10": 1.08, "CCSD(T) on a cluster": 1.39, "HSE06-D3(BJ)": 1.22, "rev-vdW-DF2": 1.06, "RPBE": 1.42, "ωB97M-V": 1.23}, "agreement": "The slab's 4 methods with dispersion agree on the sign, and span 0.17 eV, or 16% of r²SCAN+rVV10's value. RPBE, without dispersion, has the same sign as r²SCAN+rVV10.", "zero_point_term_to_add_eV": {"r²SCAN+rVV10": -0.03}}, {"quantity": "reverse barrier", "definition": "The energy of the saddle less that of the path's end.", "eV": {"r²SCAN+rVV10": 2.67, "CCSD(T) on a cluster": 2.96, "HSE06-D3(BJ)": 2.6, "rev-vdW-DF2": 2.49, "RPBE": 2.38, "ωB97M-V": 2.87}, "agreement": "The slab's 4 methods with dispersion span 0.38 eV, or 14% of r²SCAN+rVV10's value.", "zero_point_term_to_add_eV": {"r²SCAN+rVV10": -0.06}}, {"quantity": "adsorption energy", "definition": "The energy of the adsorbed complex less that of the reactants apart. It's negative where the gas binds, before it reacts. Only places near the reacting sites were searched.", "eV": {"r²SCAN+rVV10": -0.39, "CCSD(T) on a cluster": -0.35, "HSE06-D3(BJ)": -0.33, "rev-vdW-DF2": -0.34, "RPBE": -0.07, "ωB97M-V": -0.38}, "agreement": "The slab's 4 methods with dispersion agree on the sign, and span 0.06 eV, or 15% of r²SCAN+rVV10's value. RPBE, without dispersion, has the same sign as r²SCAN+rVV10.", "zero_point_term_to_add_eV": {"r²SCAN+rVV10": 0.07}}, {"quantity": "reaction energy", "definition": "The energy of the path's end less that of the reactants apart. It's negative where the step releases energy. The product is the minimum in which this path ends, and may not be the lowest.", "eV": {"r²SCAN+rVV10": -1.59, "CCSD(T) on a cluster": -1.57, "HSE06-D3(BJ)": -1.38, "rev-vdW-DF2": -1.43, "RPBE": -0.97, "ωB97M-V": -1.64}, "agreement": "The slab's 4 methods with dispersion agree on the sign, and span 0.26 eV, or 16% of r²SCAN+rVV10's value. RPBE, without dispersion, has the same sign as r²SCAN+rVV10.", "zero_point_term_to_add_eV": {"r²SCAN+rVV10": 0.03}}], "rate_constants": {"about": "log₁₀ of rates in s⁻¹ over one saddle at one site, by harmonic transition-state theory. Each takes its method's energies, and r²SCAN+rVV10's quantum vibrations of the atoms that the zero-point terms cover, with those under 50 cm⁻¹ raised to that. The spread is that of the methods with dispersion. It isn't the whole error, since tunnelling, other paths, anharmonic motion and the other atoms' entropy are left out. None is given where a barrier is too low for the theory, or from a molecule that the method binds by under 3kT. They haven't been checked against measurements, and aren't rates of growth or etching.", "tables": [{"of": "From the gas over the saddle. It's for a free site and an ideal gas at 1 Torr, and holds while adsorbed molecules mostly desorb again. None is given where they would mostly fill the site.", "rates": [{"celsius": 25, "log10_per_second": {"r²SCAN+rVV10": -14.4, "CCSD(T) on a cluster": -19.7, "HSE06-D3(BJ)": -16.8, "rev-vdW-DF2": -14.1, "RPBE": -20.1, "ωB97M-V": -17.0}, "spread_in_decades": 5.6}, {"celsius": 250, "log10_per_second": {"r²SCAN+rVV10": -6.8, "CCSD(T) on a cluster": -9.9, "HSE06-D3(BJ)": -8.2, "rev-vdW-DF2": -6.7, "RPBE": -10.1, "ωB97M-V": -8.3}, "spread_in_decades": 3.2}, {"celsius": 600, "log10_per_second": {"r²SCAN+rVV10": -2.7, "CCSD(T) on a cluster": -4.5, "HSE06-D3(BJ)": -3.5, "rev-vdW-DF2": -2.6, "RPBE": -4.7, "ωB97M-V": -3.6}, "spread_in_decades": 1.9}]}, {"of": "From the adsorbed complex over the saddle. The molecule can desorb instead, so this doesn't rank gases by how readily they react.", "rates": [{"celsius": 25, "log10_per_second": {"r²SCAN+rVV10": -10.8, "CCSD(T) on a cluster": -15.5, "HSE06-D3(BJ)": -12.2, "rev-vdW-DF2": -9.7, "RPBE": null, "ωB97M-V": -13.2}, "spread_in_decades": 5.8}, {"celsius": 250, "log10_per_second": {"r²SCAN+rVV10": -0.8, "CCSD(T) on a cluster": -3.5, "HSE06-D3(BJ)": -1.6, "rev-vdW-DF2": -0.2, "RPBE": null, "ωB97M-V": -2.2}, "spread_in_decades": 3.3}, {"celsius": 600, "log10_per_second": {"r²SCAN+rVV10": 4.5, "CCSD(T) on a cluster": 2.9, "HSE06-D3(BJ)": 4.0, "rev-vdW-DF2": 4.9, "RPBE": null, "ωB97M-V": 3.7}, "spread_in_decades": 2.0}]}, {"of": "Backwards from the path's end over the saddle.", "rates": [{"celsius": 25, "log10_per_second": {"r²SCAN+rVV10": -31.3, "CCSD(T) on a cluster": -36.3, "HSE06-D3(BJ)": -30.3, "rev-vdW-DF2": -28.4, "RPBE": -26.6, "ωB97M-V": -34.8}, "spread_in_decades": 7.9}, {"celsius": 250, "log10_per_second": {"r²SCAN+rVV10": -12.2, "CCSD(T) on a cluster": -15.1, "HSE06-D3(BJ)": -11.6, "rev-vdW-DF2": -10.5, "RPBE": -9.5, "ωB97M-V": -14.2}, "spread_in_decades": 4.6}, {"celsius": 600, "log10_per_second": {"r²SCAN+rVV10": -2.0, "CCSD(T) on a cluster": -3.7, "HSE06-D3(BJ)": -1.6, "rev-vdW-DF2": -1.0, "RPBE": -0.4, "ωB97M-V": -3.2}, "spread_in_decades": 2.7}]}]}, "notes": ["A separate search over sites and conformers found no product of this equation alone that lies more than 0.05 eV below this path's.", "HSE06-D3(BJ)'s values are less sure, since the program warned of the saddle (dispersion reference change)."], "states": {"about": "All of these are r²SCAN+rVV10's, unless a key names another method. An atom's number is its place in the cell, and a bonded neighbour is any atom within about 1.3 times the sum of the covalent radii, which at a saddle can be a mere contact. Energies count from the surface before the step, with any arriving gas far away. An imaginary wavenumber is from DFT's curvature along a direction that the optimiser's model gave, so its size is a lower limit. Stiff vibrations are the harmonic ones above 1300 cm⁻¹, of the atoms around the reacting bonds alone. Bader's charges are left out where their basins were doubtful, and on a slab with covalent bonds between like atoms, where their signs can mislead. Löwdin's are on another scale, and are too positive by the electrons that their orbitals miss, as their mean shows. A slab's gap and edges are those of the whole thin slab at its k-points, surface states and underside included, so they aren't the material's own. Those points omit Γ, so they can overstate even the slab's gap, and serve only to compare states. Where a molecule has no bound empty level, its LUMO is a state of its box. The dipole is the whole cell's, and is positive where its positive end is on top.", "in_order": [{"state": "the surface before the step", "is": "a minimum", "lengths_Å": {"Si49–Si52": 2.41}, "stiff_vibrations_per_cm": [2159], "bonded_neighbours_Å": {"Si49": "F80 1.61, Si48 2.35, Si41 2.35, Si52 2.41", "Si52": "H75 1.49, Si43 2.35, Si44 2.35, Si49 2.41"}, "loewdin_charges_e": {"Si49": 0.7, "Si52": 0.12, "mean of all atoms": 0.04}, "gap_eV": {"r²SCAN+rVV10": 1.65, "HSE06-D3(BJ)": 2.08}, "band_edges_from_the_vacuum_eV": {"r²SCAN+rVV10": {"highest_filled": -5.43, "lowest_empty": -3.78}, "HSE06-D3(BJ)": {"highest_filled": -5.68, "lowest_empty": -3.6}}, "dipole_e_Å": -0.09}, {"state": "the arriving gas", "is": "a molecule of HF", "lengths_Å": {"F81–H82": 0.92}, "stiff_vibrations_per_cm": [4095], "bonded_neighbours_Å": {"F81": "H82 0.92", "H82": "F81 0.92"}, "loewdin_charges_e": {"F81": -0.46, "H82": 0.53, "mean of all atoms": 0.04}, "homo_lumo_gap_eV": {"r²SCAN+rVV10": 9.73, "HSE06-D3(BJ)": 10.74}}, {"state": "the adsorbed complex", "is": "a minimum off the path, the lowest that was found with the gas whole, which may lie at another site", "energy_eV": -0.39, "lengths_Å": {"F81–H82": 0.94, "H82–F80": 1.72, "H82–Si49": 2.82}, "stiff_vibrations_per_cm": [2159, 3773], "bonded_neighbours_Å": {"Si49": "F80 1.65, Si41 2.35, Si48 2.35, Si52 2.41", "F80": "Si49 1.65", "F81": "H82 0.94", "H82": "F81 0.94"}, "loewdin_charges_e": {"Si49": 0.64, "F80": -0.47, "F81": -0.47, "H82": 0.49, "mean of all atoms": 0.04}, "gap_eV": {"r²SCAN+rVV10": 1.64, "HSE06-D3(BJ)": 2.07}, "dipole_e_Å": -0.06}, {"state": "the path's start", "is": "a minimum", "energy_eV": -0.32, "lengths_Å": {"Si49–F81": 3.35, "Si52–H82": 3.4, "F81–H82": 0.93, "Si49–Si52": 2.41}}, {"state": "the saddle", "is": "a saddle", "energy_eV": 1.08, "lengths_Å": {"Si49–F81": 2.02, "Si52–H82": 2.02, "F81–H82": 1.02, "Si49–Si52": 2.92}, "angles_deg": {"H82–F81–Si49": 83, "Si52–Si49–F81": 72, "F81–H82–Si52": 158, "Si49–Si52–H82": 47}, "imaginary_wavenumber_per_cm": 354, "stiff_vibrations_per_cm": [2067, 2299], "bonded_neighbours_Å": {"Si49": "F80 1.63, F81 2.02, Si48 2.34, Si41 2.34, Si52 2.92", "Si52": "H75 1.51, Si43 2.34, Si44 2.34, Si49 2.92", "F81": "H82 1.02, Si49 2.02", "H82": "F81 1.02"}, "loewdin_charges_e": {"Si49": 0.89, "Si52": -0.06, "F81": -0.37, "H82": 0.4, "mean of all atoms": 0.04}, "gap_eV": {"r²SCAN+rVV10": 1.67, "HSE06-D3(BJ)": 2.11}, "dipole_e_Å": -0.01}, {"state": "the path's end", "is": "a minimum", "energy_eV": -1.59, "lengths_Å": {"Si49–F81": 1.6, "Si52–H82": 1.48, "F81–H82": 2.39, "Si49–Si52": 4.17}, "stiff_vibrations_per_cm": [2165, 2240], "bonded_neighbours_Å": {"Si49": "F81 1.60, F80 1.61, Si48 2.34, Si41 2.34", "Si52": "H82 1.48, H75 1.49, Si44 2.35, Si43 2.35", "F81": "Si49 1.60", "H82": "Si52 1.48"}, "loewdin_charges_e": {"Si49": 1.23, "Si52": 0.27, "F81": -0.47, "H82": -0.03, "mean of all atoms": 0.04}, "gap_eV": {"r²SCAN+rVV10": 1.71, "HSE06-D3(BJ)": 2.15}, "dipole_e_Å": -0.1}]}, "structures": {"about": "Positions in Å of the reacting groups and the atoms that hold them, with the vacuum along +z. The minima and saddles are r²SCAN+rVV10's. The slab is periodic in its plane, so two bonded atoms may be printed a cell apart.", "the path's start": "Si41 4.16 6.73 13.73; Si43 4.00 1.42 13.72; Si44 6.73 4.15 13.74; Si48 1.42 3.99 13.72; Si49 3.24 4.90 14.88; Si52 4.95 3.20 14.94; H75 5.28 2.83 16.35; F80 2.85 5.31 16.43; F81 5.25 5.53 17.49; H82 4.33 5.50 17.36", "the saddle": "Si41 4.19 6.75 13.70; Si43 4.01 1.43 13.73; Si44 6.72 4.15 13.73; Si48 1.40 3.96 13.70; Si49 2.90 5.26 14.95; Si52 4.96 3.19 14.95; H75 5.50 2.65 16.25; F80 1.87 6.28 15.69; F81 3.35 4.82 16.87; H82 4.00 4.17 16.43", "the path's end": "Si41 4.15 6.78 13.72; Si43 4.03 1.39 13.74; Si44 6.76 4.12 13.74; Si48 1.37 4.01 13.72; Si49 2.64 5.51 14.99; Si52 5.59 2.56 15.06; H75 6.61 1.54 15.44; F80 1.62 6.53 15.68; F81 3.35 4.80 16.23; H82 5.04 3.11 16.31"}, "run_times": ["r²SCAN+rVV10 relaxation, with the learned potential PET-MAD choosing the steps, 8 runs (80 to 82 atoms): 25 to 119 s each on 16 vCPUs (AMD EPYC, Intel Xeon).", "r²SCAN+rVV10 single point, with a search for lower electronic states, 11 runs (80 to 82 atoms): 44 to 128 s each on 16 vCPUs (AMD EPYC, Intel Xeon).", "search for the step's paths with the learned potential PET-MAD and D3(BJ) (82 atoms): 1,132 s on 16 vCPUs (AMD EPYC).", "starts for a second search with the learned potential PET-MAD and D3(BJ) (82 atoms): 284 s on 8 vCPUs (AMD EPYC).", "searches for saddles and their ends with a learned potential, and not DFT (82 atoms): 20 s on one shared H100.", "single points on a second search's paths with the learned potential PET-MAD and D3(BJ) (82 atoms): 24 s on 4 vCPUs (AMD EPYC).", "r²SCAN+rVV10 relaxation of a molecule in the DFT code, with the learned potential PET-MAD choosing the steps (2 atoms): 11 s on 8 vCPUs (AMD EPYC).", "r²SCAN+rVV10 single point of a molecule in the DFT code, with a search for lower electronic states (2 atoms): 17 s on 8 vCPUs (AMD EPYC).", "r²SCAN+rVV10 search for saddles and their ends in the DFT code, with the learned potential PET-MAD choosing the steps (82 atoms): 590 s on 16 vCPUs (AMD EPYC).", "search for the lowest product with the learned potential PET-MAD and D3(BJ) (82 atoms): 173 s on 16 vCPUs (Intel Xeon).", "first guesses at the step's saddles with the learned potential PET-MAD and D3(BJ) (82 atoms): 273 s on 16 vCPUs (AMD EPYC).", "relaxations with a learned potential, and not DFT (82 atoms): 25 s on one shared H100.", "checks of the proposed structures with the learned potential PET-MAD and D3(BJ) (82 atoms): 16 s on 8 vCPUs (AMD EPYC).", "rev-vdW-DF2 single point of a molecule in the DFT code, with a search for lower electronic states (2 atoms): 9 s on 8 vCPUs (AMD EPYC).", "RPBE single point of a molecule in the DFT code, with a search for lower electronic states (2 atoms): 6 s on 8 vCPUs (AMD EPYC).", "HSE06-D3(BJ) single point of a molecule in the DFT code, with a search for lower electronic states (2 atoms): 12 s on 8 vCPUs (AMD EPYC).", "ωB97M-V single point of a molecule in the DFT code, with a search for lower electronic states (2 atoms): 30 s on 8 vCPUs (AMD EPYC).", "rev-vdW-DF2 single point, with a search for lower electronic states (80 atoms): 32 s on 16 vCPUs (AMD EPYC).", "RPBE single point, with a search for lower electronic states (80 atoms): 26 s on 16 vCPUs (AMD EPYC).", "HSE06-D3(BJ) single point, with a search for lower electronic states (80 atoms): 17 s on one H200.", "ωB97M-V single point, with a search for lower electronic states (80 atoms): 32 s on one H200.", "rev-vdW-DF2 single points on 3 structures in the DFT code, with a search for lower electronic states (82 atoms): 138 s on 16 vCPUs (AMD EPYC).", "RPBE single points on 3 structures in the DFT code, with a search for lower electronic states (82 atoms): 134 s on 16 vCPUs (AMD EPYC).", "HSE06-D3(BJ) single points on 3 structures in the DFT code, with a search for lower electronic states (82 atoms): 41 s on one H200.", "ωB97M-V single points on 3 structures in the DFT code, with a search for lower electronic states (82 atoms): 113 s on one H200.", "r²SCAN+rVV10 force constants by finite differences in the DFT code, 4 runs (80 to 82 atoms): 374 to 876 s each on 16 vCPUs (AMD EPYC, Intel Xeon).", "r²SCAN+rVV10 force constants by finite differences in the DFT code (2 atoms): 25 s on 8 vCPUs (AMD EPYC).", "single points of a molecule or a capped cluster in HSE06-D3(BJ), ωB97M-V, r²SCAN+rVV10, in a triple-zeta basis, in the DFT code, 5 runs (2 to 25 atoms): 3 to 49 s each on 8 vCPUs (AMD EPYC).", "CCSD(T) of a molecule or a capped cluster in a triple-zeta basis, with MP2 in a quadruple-zeta one, in the DFT code, 4 runs (23 to 25 atoms): 82 to 213 s each on 32 vCPUs (AMD EPYC, Intel Xeon).", "CCSD(T) of a molecule or a capped cluster in a triple-zeta basis, with MP2 in a quadruple-zeta one, in the DFT code (2 atoms): 4 s on 8 vCPUs (AMD EPYC)."]}